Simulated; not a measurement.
{"formula": "Sc4Ga3Al", "space_group": "Pmm2", "property": "magnetic ground state among collinear orders", "method": {"name": "r²SCAN", "program": "dft", "known_error": "On metals with no moment on V to Ni or in an f shell in our tests, it told rightly whether a magnet has a net moment or is an antiferromagnet in 4 of 7, gave moments to 7 of 18 that have no magnetic order, and made weak magnets' moments several times too large. Its competing phases and elements may have used any of our builds. Put on one zero, their energies agreed within 0.13 meV per atom in nine of ten, but about one magnetic run in fifty ended in another state."}, "notes": ["The moments are spins alone, and a site's is that within a sphere whose radius is about 0.4 of its atom's shortest bond.", "A label such as Sc1 counts that element's sites, in the structure's order.", "The polarisation is averaged over about 0.1 eV."], "caution": "Some of these results are doubtful; see the notes after them.", "structure": {"cell": {"a": 4.043, "b": 3.902, "c": 10.257}, "sites": [["Sc", "1a", 0, 0, 0], ["Sc", "1b", 0, 0.5, 0.2822], ["Sc", "1c", 0.5, 0, 0.5039], ["Sc", "1d", 0.5, 0.5, 0.7775], ["Ga", "1a", 0, 0, 0.7194], ["Ga", "1b", 0, 0.5, 0.5611], ["Ga", "1c", 0.5, 0, 0.2241], ["Al", "1d", 0.5, 0.5, 0.066]], "relaxed_in": "r²SCAN", "starting_structure": "a calculated one from the Alexandria database"}, "values": {"magnetic_order": "ferromagnetic", "kind_of_order_is_decided_in_this_method": false, "net_moment_μB_per_formula_unit": 0.72, "magnetisation_T": 0.052, "site_moments_μB": {"Sc1": 0.12, "Sc2": 0.06, "Sc3": 0.07, "Sc4": 0.11}, "spin_polarisation_at_fermi_level_percent": 15, "list_of_orders": [{"order": "parallel spins", "energy_meV_per_magnetic_atom": 0}, {"order": "no moments", "energy_meV_per_magnetic_atom": 3.3}]}, "ground_state": {"method": "r²SCAN", "program": "dft", "energy_above_hull_meV_per_atom": 37}, "notes_on_the_results": {"notes": ["By their coarse meshes of k-points, the list's energies can be several meV off.", "The magnetic order is undecided, since the lowest states are too close to rank with confidence. One of them has no moments, and the values are for another. DFT often gives a metal weak moments that the real one lacks, so this one's may not be real.", "This is the lowest state found from seven collinear starts. The list's distances and energies, per Sc, are from rougher runs with fewer k-points, on the structure relaxed from parallel spins. With the full k-points, and relaxed only where that promised a gain, the best other state lies 1.5 meV per Sc higher."]}}